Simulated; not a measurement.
{"formula": "Ti4PdN2", "space_group": "Cmcm", "property": "plasma frequency and Fermi velocity", "method": {"name": "r²SCAN", "program": "The DFT code and BoltzTraP2 26.3.1", "known_error": "In our tests on 28 metals, its plasma frequencies missed the measured ones by 13% in the median and were mostly too high, most of all in the magnets Fe and FeSn, at 1.7 and 2.6 times the measured."}, "notes": ["BoltzTraP2 interpolated the bands from 564 irreducible k-points. The sums over the Fermi surface are at 300 K, without spin–orbit coupling. The plasma frequency is Drude's, unscreened. All electrons are taken to have one mean free path λ, which isn't calculated. Correlations that make electrons heavier are left out."], "values": {"plasma_frequency_eV": 3.21, "rms_fermi_velocity_1e5_m_per_s": 2.88, "resistivity_times_mean_free_path_1e-16_ohm_m2": 14.6, "lowest_plasma_frequency_eV": 2.0, "highest_plasma_frequency_eV": 4.22, "resistivity_times_mean_free_path_along_best_axis_1e-16_ohm_m2": 9.05, "resistivity_times_mean_free_path_along_worst_axis_1e-16_ohm_m2": 33.0}, "structure": {"cell": {"a": 3.061, "b": 10.396, "c": 10.955}, "sites": [["Ti", "4a", 0, 0, 0], ["Ti", "4c", 0, 0.4149, 0.25], ["Ti", "8f", 0, 0.2589, 0.604], ["Pd", "4c", 0, 0.1089, 0.25], ["N", "8f", 0, 0.3664, 0.0594]], "relaxed_in": "r²SCAN", "starting_structure": "a calculated one from the Alexandria database"}, "ground_state": {"method": "r²SCAN", "program": "dft", "energy_above_hull_meV_per_atom": 38, "magnetic_order": "none"}, "notes_on_the_results": {"notes": ["The plasma frequency is 4.22 eV along a, 3.00 along b and 2.00 along c, with a root mean square of 3.21. On their own k-mesh, these sums have 0.59 states per eV and atom at the Fermi level.", "The resistivity times λ is 9.05 × 10⁻¹⁶ Ω m² along a, 15.4 along b and 33.0 along c, with a harmonic mean of 14.6."]}, "run_times": {"this_property": ["r²SCAN single point with band energies, 5 runs (14 atoms, 324 k-points): from 14 s (bands at 96 k-points) to 30 s (bands at 564 k-points) on 16 vCPUs (AMD EPYC), summing to 1.8 min.", "BoltzTraP2, band interpolation and Boltzmann transport, 3 runs (14 atoms, 8 bands): from 3 s (96 irreducible k-points) to 4 s (564 irreducible k-points) on 4 vCPUs (AMD EPYC), summing to 10 s.", "Together these used 29 vCPU-minutes."]}}